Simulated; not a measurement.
{"property": "formation energy and charge levels of a defect in a 2D semiconductor or insulator", "host": "monolayer ZrSe₂ (1T)", "formula": "ZrSe2", "defect": "an adatom of Au", "symbol": "Au_ad", "series": ["Adatoms on monolayer ZrSe₂, with what is put in changing", "Monolayers with Au as an adatom, with the host changing"], "method": "Plane-wave PAW DFT in our DFT code, on a free-standing monolayer that repeats only in its plane, with no symmetry and no vibrations. r²SCAN+rVV10 made 92 rough relaxations in a cell of 36 sites at one k-point, from different sites, remade bonds, random moves and net spins, and from the lowest neutral shapes among 120 relaxations in the learned potential PET-MAD and in another. r²SCAN+rVV10 relaxed the lowest few at each charge in the main cell of 108 sites at Γ, and HSE06, which has no dispersion here, relaxed the lowest few of those, and each charge's shape at the next. r²SCAN+rVV10 also tried HSE06's lowest. rev-vdW-DF2 relaxed only r²SCAN+rVV10's lowest, or failing that HSE06's. Each of these three functionals has its own lattice, which is held. Forces were brought under 0.025 eV/Å. The charges from −2 to +2 were tried. The screened hybrid is a single point on HSE06's structure. It is r²SCAN with a share of exact exchange that follows the sheet's calculated screening, from 7% at short range to 100% at long range. Spin–orbit coupling is only in the values that name it, which are single points with any moment along the normal. Each listed charge's lowest state in the main cell was tested by our DFT code's search for lower electronic states. A charged cell is corrected to a lone defect by our own form of the dielectric-slab correction (after Komsa and others, Phys. Rev. X 4, 031044), with r²SCAN+rVV10's static polarisabilities and the far atoms' potentials.", "lab_check_and_known_error": "This kind missed its lab check for levels, sites and ionisation energies, and passed it for the type of doping. The levels were measured by tunnelling in Mo and W dichalcogenides on substrates, while these sheets are free, and are themselves uncertain by 0.1 to 0.35 eV. With spin–orbit shifts added, HSE06's one-electron levels missed 21 measured depths by 0.30 eV on average (14% of the gap, against a mark of 10%), mostly by being shallower, and ordered 87% of clearly different pairs rightly. Its charge transition levels missed 12 by 0.29 eV (15%), the screened hybrid's by 0.27 (14%), and both ordered only 55% rightly. HSE06 had the measured type of doping in 24 of 26 cases, and the site, shape or spin in 10 of 14, some of them measured on thicker crystals, and two hosts' ionisation energies missed by 3% on average. Before doubtful measurements were set aside those were 25 of 29, 10 of 15 and, for three hosts, 6%. No formation energy was checked against a measurement. In r²SCAN+rVV10, and mostly in Mo and W dichalcogenides, a cell about twice as large moved formation energies and levels by 0.02 eV on average (under 1% of the mean energy or gap), though a shallow carrier's can move by 0.2. In that functional VASP repeated 49 formation energies to 0.02 eV on average (0.7% of their mean size), and 99 levels to under 0.01 eV (0.3% of the gap). In 59 cases from across this kind, a search with three times the starts found an HSE06 state that was over 0.1 eV lower (4% of a typical gap) at 10 of 195 charges, by up to 0.85 eV, though at none in a Mo or W dichalcogenide.", "definitions": "A defect counts as named while its guests stay near their sites and no other atom leaves its own by most of a bond. Other defects of the same atoms, such as swaps, weren't searched in full. Charge transition levels are thermodynamic, between the lowest shapes and spins found at each charge, and include the weakly screened energy of charging a sheet in vacuum. Of the band gaps, only the screened hybrid's and G₀W₀'s have that energy too, so a level just beyond another method's edge (a negative depth) can be inside a free sheet's gap. The screened hybrid's depths can be a few tenths of an eV too large, as its gap is mostly wider than G₀W₀'s and lacks spin–orbit coupling. A substrate or a dielectric would narrow the gap, and make donors and acceptors shallower. A carrier spreads over the cell if its mean weight on the outer half of the atoms is over 60% of that on all. A charge that is only such a carrier isn't counted, and a method that doesn't hold a charge has no value for its levels. A defect that is positive at mid-gap acts as a donor, and one that is negative as an acceptor, while a neutral one may still be a deep trap. There two charges are given where a level lies within 0.1 eV, and a neutral defect's spread carrier counts as given up. The screening length is 2π times the in-plane polarisability. One-electron levels are Kohn–Sham eigenvalues above that method's valence band, aligned by the far atoms with no charge correction. They're among the ten bands on either side of the last filled one, less those that spread over the cell. Without spin or spin–orbit coupling each holds two electrons. HSE06's solid reservoirs have r²SCAN+rVV10's cells, which are scaled to its own minimum unless they hold layers, chains or molecules. In a limit that is rich in one of the host's elements, the monolayer sets the other's, and no further compound is considered. A method in which the monolayer is unstable against its elements has no such limits. Heights count from the bent sheet, and nearest atoms are in Å from the defect's middle, with z along the normal. Moments are Hirshfeld's. A small v is a vacancy.", "notes": ["Au_ad(+1) is counted, in r²SCAN+rVV10 and the runs that start from it, with another shape. There: One Au lies 0.50 Å beyond the sheet's outer plane of atoms, bridging two atoms, with 2 Se at 2.38 and 2.45 Å and 3 Zr at 2.77, 3.14 and 3.62 Å. Of the host's atoms, these have drawn apart: Se–Zr from 2.69 to 4.08 Å. The sheet bends by 0.2 Å across the cell.", "At the charge +2, r²SCAN+rVV10 didn't hold a further hole at the defect.", "At the charge -2, r²SCAN+rVV10 didn't hold a further electron at the defect.", "In HSE06 the charge -1 is stable over less than 0.15 eV, which is within the method's error."], "host_values": {"lattice_constants_Å": {"HSE06": [3.792], "r²SCAN+rVV10": [3.793], "rev-vdW-DF2": [3.777]}, "bonds_in_HSE06_Å": {"Zr–Se": [2.69]}, "band_gap_eV": {"HSE06": 1.21, "screened hybrid": 1.82, "r²SCAN+rVV10": 0.84, "rev-vdW-DF2": 0.46, "r²SCAN+rVV10 with spin–orbit coupling": 0.69, "G₀W₀ from r²SCAN, on HSE06's structure": 1.74}, "valence_band_from_the_vacuum_eV": {"HSE06": -6.18, "screened hybrid": -6.5, "r²SCAN+rVV10": -5.99, "rev-vdW-DF2": -5.76, "r²SCAN+rVV10 with spin–orbit coupling": -5.83}, "static_screening_length_in_r²SCAN+rVV10_Å": 169.1, "carriers_trapped_by_the_perfect_sheet": {"about": "In the same cells and methods, the sheet with no defect was searched for a pair of holes or of electrons that traps itself, from joined atoms and broken bonds, and in HSE06 for a single carrier, from a few distortions. A positive depth means that they are lower trapped than in the band, and a negative one that the state is metastable. No barrier to trapping was calculated, and none of this was checked against a measurement.", "states": [{"carriers": "two holes", "structure_in_HSE06": "Of the host's atoms, these have drawn together: Se–Se from 3.79 to 2.39 Å. Of the host's atoms, these have drawn apart: Se–Zr from 2.69 to 3.69 Å (×2). The sheet bends by 0.3 Å across the cell.", "transition": "(+2/0)", "above_the_valence_band_eV": {"HSE06": -0.48, "screened hybrid": -0.25, "r²SCAN+rVV10": -0.73}}]}, "formation_energy_eV_per_formula_unit": {"HSE06": -4.71, "r²SCAN+rVV10": -4.49, "rev-vdW-DF2": -3.9}}, "formation_energy_when_neutral_eV": {"from fcc Au": {"HSE06": 1.64, "r²SCAN+rVV10": 1.8, "rev-vdW-DF2": 1.48}}, "energy_released_as_the_free_neutral_atom_joins_the_sheet_eV": {"HSE06": 1.27, "r²SCAN+rVV10": 2.02, "rev-vdW-DF2": 1.89}, "charge_with_the_Fermi_level_at_mid_gap": {"HSE06": "+1", "screened hybrid": "+1", "r²SCAN+rVV10": "+1", "rev-vdW-DF2": "+1 or 0"}, "charges_stable_within_the_gap": {"HSE06": [1, 0, -1], "screened hybrid": [1, 0, -1]}, "charge_transition_levels": [{"transition": "(+1/0)", "caution": "Some of these results are doubtful; see the notes after them.", "from_the_vacuum_eV": {"HSE06": -5.24, "screened hybrid": -5.29, "r²SCAN+rVV10": -5.37, "rev-vdW-DF2": -5.45, "r²SCAN+rVV10 with spin–orbit coupling": -5.39}, "above_the_valence_band_eV": {"HSE06": 0.94, "screened hybrid": 1.21, "r²SCAN+rVV10": 0.62, "rev-vdW-DF2": 0.31, "r²SCAN+rVV10 with spin–orbit coupling": 0.45}, "below_the_conduction_band_eV": {"HSE06": 0.27, "screened hybrid": 0.61, "r²SCAN+rVV10": 0.22, "rev-vdW-DF2": 0.14, "r²SCAN+rVV10 with spin–orbit coupling": 0.24}, "notes_on_the_results": {"caution": ["At the charge +1, r²SCAN+rVV10 has another shape or spin than HSE06, and rev-vdW-DF2 starts from that."]}}, {"transition": "(0/-1)", "from_the_vacuum_eV": {"HSE06": -5.01, "screened hybrid": -5.07, "r²SCAN+rVV10": -5.13, "rev-vdW-DF2": -5.25, "r²SCAN+rVV10 with spin–orbit coupling": -5.13}, "above_the_valence_band_eV": {"HSE06": 1.17, "screened hybrid": 1.43, "r²SCAN+rVV10": 0.86, "rev-vdW-DF2": 0.51, "r²SCAN+rVV10 with spin–orbit coupling": 0.7}, "below_the_conduction_band_eV": {"HSE06": 0.04, "screened hybrid": 0.4, "r²SCAN+rVV10": -0.02, "rev-vdW-DF2": -0.05, "r²SCAN+rVV10 with spin–orbit coupling": -0.01}}], "agreement_of_the_methods": "HSE06, r²SCAN+rVV10 and rev-vdW-DF2 agree on the sign of the formation energy from the elements, and span 0.32 eV, or 18% of the largest. HSE06, screened hybrid, r²SCAN+rVV10 and rev-vdW-DF2 agree on its charge at mid-gap, though a level lies close to there. From the vacuum, the 4 functionals' (+1/0) levels span 0.21 eV, or 17% of HSE06's gap. From the vacuum, the 4 functionals' (0/-1) levels span 0.24 eV, or 20% of HSE06's gap.", "states": [{"charge": 1, "method": "HSE06", "net_spin_μB": 0, "structure": "One Au lies 0.62 Å beyond the sheet's outer plane of atoms, in line with a site of Se on the sheet's far side along the normal, with 3 Se at 2.50 Å and 3 Zr at 3.05 Å. The sheet bends by 0.2 Å across the cell.", "Bader_charges_e": ["Au -0.07"], "one_electron_levels_in_the_gap_eV": {"HSE06": [], "r²SCAN+rVV10 with spin–orbit coupling": []}, "charge_correction_eV": 0.45, "nearest_atoms": ["Au 0.00 0.00 2.36", "Se 2.11 1.23 1.83", "Se -0.01 -2.44 1.83", "Se -2.12 1.22 1.83", "Zr 1.93 -1.12 0.28", "Zr 0.00 2.24 0.28", "Zr -1.94 -1.12 0.28", "Se 0.00 0.00 -1.22"], "next_states_found": [{"higher_by_eV": {"HSE06": 0.0}, "net_spin_μB": 0, "structure": "One Au lies 0.57 Å beyond the sheet's outer plane of atoms, bridging two atoms, with 2 Se at 2.38 and 2.46 Å and 3 Zr at 2.81, 3.20 and 3.67 Å. Of the host's atoms, these have drawn apart: Se–Zr from 2.69 to 4.08 Å. The sheet bends by 0.2 Å across the cell."}]}, {"charge": 0, "method": "HSE06", "net_spin_μB": 1, "structure": "One Au lies 0.49 Å beyond the sheet's outer plane of atoms, in line with a site of Se on the sheet's far side along the normal, with 3 Se at 2.50 Å and 3 Zr at 2.97 Å. The sheet bends by 0.2 Å across the cell.", "largest_moments_μB": ["Zr 0.07", "Zr 0.07", "Zr 0.07", "Zr 0.06", "Zr 0.06", "Zr 0.06"], "Bader_charges_e": ["Au -0.17"], "one_electron_levels_in_the_gap_eV": {"HSE06": ["0.94: up, filled, 60% on Zr, 37% on Se"], "r²SCAN+rVV10 with spin–orbit coupling": ["0.53: filled"]}, "nearest_atoms": ["Au 0.00 0.00 2.25", "Se 2.14 1.24 1.88", "Se -0.01 -2.47 1.88", "Se -2.15 1.24 1.88", "Zr 1.93 -1.12 0.29", "Zr 0.00 2.23 0.29", "Zr -1.94 -1.12 0.29", "Se 0.00 0.00 -1.23"], "next_states_found": [{"higher_by_eV": {"HSE06": 0.06}, "net_spin_μB": 1, "structure": "One Au lies 0.55 Å beyond the sheet's outer plane of atoms, bridging two atoms, with 2 Se at 2.38 and 2.46 Å and 3 Zr at 2.80, 3.20 and 3.65 Å. Of the host's atoms, these have drawn apart: Se–Zr from 2.69 to 4.07 Å. The sheet bends by 0.2 Å across the cell."}]}, {"charge": -1, "method": "HSE06", "net_spin_μB": 0, "structure": "One Au lies 0.35 Å beyond the sheet's outer plane of atoms, in line with a site of Se on the sheet's far side along the normal, with 3 Se at 2.54 Å and 3 Zr at 2.86 Å. The sheet bends by 0.3 Å across the cell.", "Bader_charges_e": ["Au -0.32"], "one_electron_levels_in_the_gap_eV": {"HSE06": ["0.83: filled, 56% on Zr, 38% on Se, 6% on Au"], "r²SCAN+rVV10 with spin–orbit coupling": ["0.47 (×2): filled"]}, "charge_correction_eV": 0.37, "nearest_atoms": ["Au 0.00 0.00 2.13", "Se 2.19 1.26 1.95", "Se 0.00 -2.53 1.95", "Se -2.19 1.26 1.95", "Zr 1.91 -1.10 0.31", "Zr 0.00 2.21 0.31", "Zr -1.91 -1.10 0.31", "Se 0.00 0.00 -1.26"]}], "lowest_neutral_shapes_of_the_search": [{"method": "r²SCAN+rVV10, roughly, in the small cell", "above_the_lowest_eV": 0.0, "net_spin_μB": 1, "structure": "One Au lies 0.37 Å beyond the sheet's outer plane of atoms, in line with a site of Se on the sheet's far side along the normal, with 3 Se at 2.50 Å and 3 Zr at 2.91 (×2) and 2.94 Å."}, {"method": "r²SCAN+rVV10, roughly, in the small cell", "above_the_lowest_eV": 0.23, "net_spin_μB": 1, "structure": "One Au lies 0.49 Å beyond the sheet's outer plane of atoms, bridging two atoms, with 2 Se at 2.37 and 2.45 Å and 3 Zr at 2.76, 3.13 and 3.59 Å. Of the host's atoms, these have drawn apart: Se–Zr from 2.69 to 4.01 Å."}, {"method": "r²SCAN+rVV10, roughly, in the small cell", "above_the_lowest_eV": 0.37, "net_spin_μB": 1, "structure": "One Au lies 1.21 Å beyond the sheet's outer plane of atoms, in line with a site of Zr along the normal, with 3 Se at 2.62 and 2.64 (×2) Å and 1 Zr at 2.75 Å."}, {"method": "r²SCAN+rVV10, roughly, in the small cell", "above_the_lowest_eV": 0.81, "net_spin_μB": 1, "structure": "One Au lies 2.37 Å beyond the sheet's outer plane of atoms, in line with a site of Se along the normal, with 1 Se at 2.41 Å."}], "run_times": ["r²SCAN+rVV10 single point in our DFT code (36 atoms): 15 s on 4 vCPUs (AMD EPYC).", "r²SCAN+rVV10 rough relaxations of the search, up to eight in turn, in our DFT code, 16 runs (37 atoms): 57 to 6,770 s each on 4 vCPUs (AMD EPYC, Intel Xeon).", "relaxations with a learned potential, and not DFT (37 atoms): 14 s on one shared H100.", "relaxations with the learned potential PET-MAD, and not DFT (37 atoms): 45 s on 16 vCPUs (Intel Xeon).", "r²SCAN+rVV10 single point in our DFT code, 5 runs (108 to 109 atoms): 42 to 144 s each on 16 vCPUs (AMD EPYC).", "r²SCAN+rVV10 relaxation in our DFT code, 12 runs (109 atoms): 105 to 683 s each on 16 vCPUs (AMD EPYC, Intel Xeon).", "HSE06 single point in our DFT code (108 atoms): 16 s on one H200.", "HSE06 relaxation in our DFT code, 5 runs (109 atoms): 12 to 19 s each on one H200.", "HSE06 search for a lower electronic state in our DFT code, 3 runs (109 atoms): 37 to 56 s each on one H200.", "HSE06 search for a lower electronic state in our DFT code, in which at least one calculation stopped for want of memory, 2 runs (109 atoms): 1,261 to 1,978 s each on 16 vCPUs (AMD EPYC, Intel Xeon).", "HSE06 search for a lower electronic state in our DFT code, 2 runs (109 atoms): 981 to 1,034 s each on 60 vCPUs (AMD EPYC, Intel Xeon).", "r²SCAN+rVV10 search for a lower electronic state in our DFT code, 5 runs (109 atoms): 203 to 577 s each on 16 vCPUs (AMD EPYC, AMD EPYC 9R45).", "screened hybrid single point in our DFT code (108 atoms): 32 s on one H200.", "screened hybrid single point with a search for a lower electronic state in our DFT code, 3 runs (109 atoms): 49 to 107 s each on one H200.", "rev-vdW-DF2 single point in our DFT code (108 atoms): 57 s on 16 vCPUs (AMD EPYC).", "rev-vdW-DF2 relaxation with a search for a lower electronic state in our DFT code, 3 runs (109 atoms): 154 to 335 s each on 16 vCPUs (AMD EPYC).", "r²SCAN+rVV10 spin–orbit single point in our DFT code (108 atoms): 15 s on one H200.", "r²SCAN+rVV10 spin–orbit single point with a search for a lower electronic state in our DFT code, 3 runs (109 atoms): 21 to 42 s each on one H200."]}